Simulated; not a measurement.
{"formula": "RbF", "space_group": "Fm-3m", "property": "the elastic constants, and the bulk, shear and Young's moduli", "method": {"name": "small strains, starting from the crystal as relaxed in revPBE+D3", "program": "our DFT code", "run_in": "revPBE+D3", "as_run": ["Our DFT code strained the relaxed crystal, in revPBE+D3."], "in_general": "The cell is strained slightly along each independent direction, its atoms are relaxed, and the elastic constants are read from the stresses, in the ground state's own method and magnetic order. The moduli are Hill's means for a dense polycrystal at 0 K. They say how a perfect crystal gives at first, and nothing of when it yields or breaks. Our DFT code, VASP or ABINIT gives the forces and stresses, and our own scripts fit the constants to them. Outside our DFT code they also relax the atoms, and they correct VASP's stress for its cutoff."}, "notes": ["Our DFT code strained the relaxed crystal, in revPBE+D3."], "values": {"bulk_modulus_in_GPa": 23, "shear_modulus_in_GPa": 13, "Young's_modulus_in_GPa": 32}, "structure": {"cell": {"a": 5.751}, "sites": [["Rb", "4a", 0, 0, 0], ["F", "4b", 0.5, 0.5, 0.5]], "relaxed_in": "revPBE+D3", "starting_structure": "a measured one from the Crystallography Open Database"}, "notes_on_the_results": {"notes": ["Elastic constants in GPa (atoms relaxed under strains of about 1%): C₁₁ = 49.4, C₁₂ = 10.3, C₄₄ = 9.6.", "A polycrystal, by Hill's mean: bulk modulus 23.3 GPa, shear modulus 12.8 GPa, Young's modulus 32.5 GPa, Poisson's ratio 0.27."]}, "run_times": {"this_calculation": ["Our DFT code, revPBE+D3 relaxation in a fixed cell for the elastic constants, 2 runs (2 atoms, 7×7×7 k-mesh, 1 step): 1 s each on 4 vCPUs (Intel Xeon)."]}}